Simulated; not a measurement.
{"formula": "TlLuSe2", "space_group": "R-3m", "property": "large polarons", "method": {"name": "r²SCAN+rVV10, by Fröhlich's model and Feynman's solution of it, from the band masses, the Born charges and the vibrations at Γ, with the response to a field in r²SCAN", "program": "dft", "known_error": "In our tests on six simple semiconductors and halides, the electrons' coupling lay within 20% of the value that follows from measurements in five (listed by Devreese, arXiv:cond-mat/0004497) and was half of it in CuCl (whose measured phonon we took from memory), and holes, edges of d or f bands and compounds of Pb, Bi or Po weren't tested."}, "notes": ["Spin–orbit coupling is left out. Where an edge is made of the levels of Tl or Se, other than s levels, it can change that carrier's mass severalfold, and the other values change with the mass.", "Masses are in electron masses, at the polar phonons' energy from each band edge, and α is the Fröhlich coupling. The model leaves out short-range forces, which can trap a carrier whatever its α.", "Here k is in the reciprocal vectors of the cell that is given.", "The remaining notes are on the crystal's structure and ground state.", "The gap in r²SCAN+rVV10 is typically 20 to 30% too narrow, by our tests.", "With spin–orbit coupling a gap in r²SCAN+rVV10 is usually too narrow, so it needn't be nearer the real one than the gap without."], "caution": "Some of these results are doubtful; see the notes after them.", "structure": {"cell": {"a": 4.051, "c": 23.132}, "sites": [["Tl", "3a", 0, 0, 0], ["Lu", "3b", 0, 0, 0.5], ["Se", "6c", 0, 0, 0.234]], "relaxed_in": "r²SCAN+rVV10", "starting_structure": "a calculated one from the Materials Project"}, "values": {"electron_frohlich_coupling": 2.43, "electron_polaron_binding_meV": 49, "electron_polaron_mass_m_e": 1.6, "hole_frohlich_coupling": 1.22, "hole_polaron_binding_meV": 24, "hole_polaron_mass_m_e": 0.33, "mean_longitudinal_polar_phonon_meV": 19}, "ground_state": {"method": "r²SCAN+rVV10", "program": "dft", "energy_above_hull_meV_per_atom": 0, "magnetic_order": "none"}, "notes_on_the_results": {"notes": ["ε∞ is 7.57 and ε₀ is 21.3, and 1/ε∞ − 1/ε₀, as a mean over directions, is 0.0849. The longitudinal polar modes that screen most lie between 10 and 25 meV.", "Electrons, at the zone-boundary point k = (0, 0.5, 1): the conductivity mass is 0.89, and α uses ⟨√m⟩² = 1.1. Summed over the polar modes, α is 2.43, and with a mean phonon of 19 meV the length √(ħ/2mω) is 13.2 Å. The polaron is bound by 48.9 meV, and its mass is 1.6. With the band's anisotropy, the coupling adds to the polaron's mass, to first order, as α = 2.83 would in a round band. By direction and band, the masses run from about 0.56 to 3.1 or more, so one mass stands for them only roughly. The band is no ellipsoid, and by a rough estimate its warping could change the polaron's mass by a tenth to a fifth.", "Holes, at the zone-boundary point k = (0, 0, 1.5): the conductivity mass is 0.26, and α uses ⟨√m⟩² = 0.29. Summed over the polar modes, α is 1.22, and with a mean phonon of 20 meV the length √(ħ/2mω) is 26.2 Å. The polaron is bound by 24.2 meV, and its mass is 0.33. With the band's anisotropy, the coupling adds to the polaron's mass, to first order, as α = 1.42 would in a round band. By direction and band, the masses run from about 0.13 to 0.46 or more, so one mass stands for them only roughly.", "Each band within 0.12 eV of an edge is calculated out to 0.4 Å⁻¹ from it, and interpolated smoothly between the calculated directions. The conductivity mass is from the carriers' mean squared speed in those bands, by Boltzmann's weights. Their kT is set to two fifths of the phonons' energy, so that a parabolic band's current would be carried at that energy.", "For the coupling and the range of masses, a band is taken as a parabola in each direction, which understates α and the polaron's mass where it flattens further out. Where it doesn't reach the phonons' energy, the parabola is fitted where it comes nearest to that, and is rough. In the coupling, a split-off band counts by its Boltzmann factor at 300 K, or is left out if it's over 0.04 eV away and flat in some direction. A polaron's mass is the conductivity mass times the factor that Feynman's whole solution gives for the ellipsoid that best fits its band.", "With so narrow a calculated gap, ε∞ and a light band's mass can be far off, and the polarons' values with them."]}, "run_times": {"this_property": ["r²SCAN+rVV10 finite-difference Γ-point phonons with their ground state (4 atoms, 196 k-points): 8 s on 16 vCPUs (AMD EPYC).", "r²SCAN DFPT permittivity and Born charges with their ground state (4 atoms, 196 k-points, further k-points of its own for the field's response): 59 s on 4 vCPUs (AMD EPYC).", "r²SCAN+rVV10 single point with band energies, 2 runs (4 atoms, 100 k-points): 11 s (bands at 56 k-points) and 13 s (bands at 98 k-points) on 4 vCPUs (Intel Xeon).", "Together these used 7.7 vCPU-minutes."]}}